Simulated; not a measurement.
{"formula": "CsVF4", "space_group": "P2/c", "property": "Bader charges", "method": {"name": "r²SCAN+U (U = 1 eV on V), with Bader's analysis of the density", "program": "our DFT code", "known_error": "In our tests on over 100 crystals, our DFT code's and VASP's mean charges of an element differed by 0.01 e in the median, and by about 0.3 e at most, in perchlorates, where our DFT code's match a calculation with all the electrons."}, "notes": ["A Bader charge is not an oxidation state: in a salt it's usually smaller, and in an alloy it also counts how the atoms share the space.", "Our own script averages the atoms' charges, and gives any maximum of the density on a bond between two like atoms of a non-metal or metalloid to those atoms.", "The remaining notes are on the crystal's structure and ground state.", "In our tests on five chlorides and bromides, the gap in r²SCAN with a U was up to 1.5 eV too narrow. We have tested no fluoride, whose gap may be several eV too narrow.", "r²SCAN+U can choose the wrong magnetic order, or give one to a crystal that really has none.", "With a U, an order of the d orbitals can distort a crystal far more than it really does."], "caution": "The crystal's structure or ground state is in some doubt; see the notes after the results.", "values": {"mean_charges_e": {"Cs": 0.93, "V": 2.13, "F": -0.77}, "mean_basin_volumes_Å3": {"Cs": 32.5, "V": 7.9, "F": 14.7}}, "structure": {"cell": {"a": 7.757, "b": 6.568, "c": 10.971, "beta": 134.73}, "sites": [["Cs", "2e", 0, 0.4513, 0.25], ["Cs", "2f", 0.5, 0.5194, 0.25], ["V", "2a", 0, 0, 0], ["V", "2d", 0.5, 0, 0], ["F", "4g", 0.014, 0.2845, 0.9848], ["F", "4g", 0.2066, 0.0284, 0.2451], ["F", "4g", 0.2952, 0.0439, 0.5402], ["F", "4g", 0.4552, 0.2841, 0.987]], "relaxed_in": "r²SCAN+U (U = 1 eV on V)", "starting_structure": "a calculated one from the Materials Project"}, "ground_state": {"method": "r²SCAN+U", "program": "our DFT code", "energy_above_hull_meV_per_atom": 0, "magnetic_order": "antiferromagnetic", "kind_of_order_is_decided_in_this_method": false}, "notes_on_the_results": {"notes": ["The remaining notes are on the crystal's structure and ground state.", "The crystal's structure is within 0.1 Å of space group Pmmn.", "The crystal's relaxation began in space group Pmmn with 24 atoms in the primitive cell, and didn't keep that symmetry.", "The magnetic order is undecided, since the lowest states are too close to rank with confidence."]}, "run_times": {"this_property": ["Our DFT code, r²SCAN+U single point with Bader charges (48 atoms, 60 k-points, spin-polarised): 3.1 min on 16 vCPUs (AMD EPYC)."]}}